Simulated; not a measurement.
{"formula": "C18H15BrO3", "space_group": "P-1", "property": "orbital make-up of the electronic states", "method": {"name": "r²SCAN+rVV10, with Löwdin's projections of the states", "program": "our DFT code", "known_error": "In our tests on 61 crystals, our DFT code and VASP agreed within 0.05 eV on a centre and 1 point on a share nine times in ten, but another choice of orbitals often changes a share by 10 to 60% of itself, and typically moves a centre by 0.1 eV, or by 0.3 for an early metal's d and 0.7 for a metal's p."}, "notes": ["Our DFT code projects the states on free atoms' orbitals, made orthogonal by Löwdin's method, and our own script averages over energy, so counts and shares are approximate.", "A shell's centre is the mean energy of the middle 80% of its filled states, over all its element's atoms, and its marks are the means around their 10% and 90% points. Its count includes its share of the bonds, so a formally empty shell has one too.", "What a shell has below the lowest energy that is counted, as in the 2s bands of N, O and F, is left out, so its count can be short.", "Energies are from the valence-band top, and states are counted down to −12 eV. A shell may have gaps between its marks, so its centre is a mean and needn't be a level. Weight in a distant band can pull a mark far out, and the centre too.", "The shares of the highest filled and the lowest empty state are means over any states that are degenerate with them. Those within 0.3 eV can differ, since a flatter band nearby can outweigh that state.", "The rest of the states lies in shells that aren't named, such as most elements' outer s, or in no orbital, as between the atoms.", "These states are calculated without spin–orbit coupling, which would split Br 4p.", "The remaining notes are on the crystal's structure and ground state.", "In a crystal of molecules, the gap in r²SCAN+rVV10 was typically 35 to 45% narrower than by G₀W₀ in our tests."], "values": {"filled_shells": {"C 2p": {"electrons_per_atom": 2.8, "centre_eV": -4.43, "lower_mark_eV": -9.2, "upper_mark_eV": -0.7}, "H 1s": {"electrons_per_atom": 0.7, "centre_eV": -4.89, "lower_mark_eV": -9.6, "upper_mark_eV": -2.1}, "O 2p": {"electrons_per_atom": 4.4, "centre_eV": -3.92, "lower_mark_eV": -8.1, "upper_mark_eV": -0.6}, "Br 4p": {"electrons_per_atom": 5.0, "centre_eV": -1.91, "lower_mark_eV": -4.9, "upper_mark_eV": -0.8}}, "shares_within_0.3_eV_of_the_valence_band_top_percent": {"C 2p": 84, "O 2p": 12, "Br 4p": 2, "the rest": 1}, "shares_within_0.3_eV_of_the_conduction_band_bottom_percent": {"C 2p": 53, "Br 4p": 21, "O 2p": 20, "the rest": 6}, "shares_of_the_highest_filled_state_percent": {"C 2p": 85, "O 2p": 14, "the rest": 1}, "shares_of_the_lowest_empty_state_percent": {"C 2p": 54, "Br 4p": 21, "O 2p": 19, "the rest": 6}}, "structure": {"cell": {"a": 5.99, "b": 8.402, "c": 14.598, "alpha": 91.44, "beta": 90.39, "gamma": 104.66}, "sites": [["C", "2i", 0.0063, 0.2458, 0.1266], ["C", "2i", 0.0264, 0.7826, 0.4439], ["C", "2i", 0.0747, 0.267, 0.3997], ["C", "2i", 0.0827, 0.6193, 0.8881], ["C", "2i", 0.0449, 0.5388, 0.1367], ["C", "2i", 0.116, 0.2047, 0.4832], ["C", "2i", 0.0935, 0.8424, 0.2849], ["C", "2i", 0.1059, 0.6568, 0.6111], ["C", "2i", 0.2088, 0.7085, 0.453], ["C", "2i", 0.2254, 0.2706, 0.1655], ["C", "2i", 0.2464, 0.6443, 0.5377], ["C", "2i", 0.2643, 0.5647, 0.1768], ["C", "2i", 0.3224, 0.7976, 0.2914], ["C", "2i", 0.3522, 0.695, 0.3741], ["C", "2i", 0.3526, 0.4282, 0.1904], ["C", "2i", 0.4116, 0.7365, 0.2025], ["C", "2i", 0.4034, 0.1958, 0.9508], ["C", "2i", 0.4417, 0.8522, 0.1214], ["H", "2i", -0.0265, 0.6423, 0.1235], ["H", "2i", 0.0923, 0.8777, 0.8921], ["H", "2i", 0.1343, 0.6073, 0.6768], ["H", "2i", 0.1842, 0.2571, 0.3423], ["H", "2i", 0.252, 0.6363, 0.9194], ["H", "2i", 0.2562, 0.1466, 0.4931], ["H", "2i", 0.2272, 0.177, 0.9246], ["H", "2i", 0.2965, 0.1662, 0.1769], ["H", "2i", 0.2739, 0.8514, 0.0916], ["H", "2i", 0.3853, 0.5839, 0.5444], ["H", "2i", 0.3969, 0.1222, 1.0117], ["H", "2i", 0.4172, 0.2766, 0.7784], ["H", "2i", 0.4812, 0.0218, 0.8537], ["H", "2i", 0.4648, 0.3252, 0.9725], ["H", "2i", 0.5225, 0.4465, 0.2215], ["O", "2i", 0.0288, 0.157, 0.6372], ["O", "2i", 0.017, 0.8843, 0.2158], ["O", "2i", 0.4929, 0.6132, 0.3729], ["Br", "2i", 0.4722, 0.9814, 0.6664]], "relaxed_in": "r²SCAN+rVV10", "starting_structure": "a measured one from the Crystallography Open Database"}, "ground_state": {"method": "r²SCAN+rVV10", "program": "our DFT code", "energy_above_hull_meV_per_atom": 208, "magnetic_order": "none"}, "notes_on_the_results": {"notes": ["The remaining notes are on the crystal's structure and ground state.", "Its volume ends 8% smaller than in the measured structure from which it began. The calculation leaves out thermal and zero-point expansion."]}, "run_times": {"this_property": ["Our DFT code, r²SCAN+rVV10 single point with density of states (74 atoms, 45 k-points, 280-point k-mesh for the density of states): 6.3 min on 16 vCPUs (Intel Xeon)."]}}